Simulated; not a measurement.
{"formula": "Na2HPO4", "space_group": "P2_1", "property": "orbital make-up of the electronic states", "method": {"name": "r²SCAN, with Löwdin's projections of the states", "program": "our DFT code", "known_error": "In our tests on 61 crystals, our DFT code and VASP agreed within 0.05 eV on a centre and 1 point on a share nine times in ten, but another choice of orbitals often changes a share by 10 to 60% of itself, and typically moves a centre by 0.1 eV, or by 0.3 for an early metal's d and 0.7 for a metal's p."}, "notes": ["Our DFT code projects the states on free atoms' orbitals, made orthogonal by Löwdin's method, and our own script averages over energy, so counts and shares are approximate.", "A shell's centre is the mean energy of the middle 80% of its filled states, over all its element's atoms, and its marks are the means around their 10% and 90% points. Its count includes its share of the bonds, so a formally empty shell has one too.", "What a shell has below the lowest energy that is counted, as in the 2s bands of N, O and F, is left out, so its count can be short.", "Energies are from the valence-band top, and states are counted down to −12 eV. A shell may have gaps between its marks, so its centre is a mean and needn't be a level. Weight in a distant band can pull a mark far out, and the centre too.", "The shares of the highest filled and the lowest empty state are means over any states that are degenerate with them. Those within 0.3 eV can differ, since a flatter band nearby can outweigh that state.", "The remaining notes are on the crystal's structure and ground state.", "The gap in r²SCAN is typically 20 to 30% too narrow, by our tests."], "caution": "Some of these results are doubtful; see the notes after them.", "structure": {"cell": {"a": 5.407, "b": 6.828, "c": 5.448, "beta": 116.16}, "sites": [["Na", "2a", 0.0026, 0, 0.4919], ["Na", "2a", 0.3893, 0.2496, 0.2799], ["H", "2a", 0.0383, 0.5204, 0.0364], ["P", "2a", 0.3381, 0.7616, 0.1175], ["O", "2a", 0.2141, 0.9379, 0.2012], ["O", "2a", 0.214, 0.5689, 0.1985], ["O", "2a", 0.2378, 0.7542, 0.8096], ["O", "2a", 0.3531, 0.2506, 0.7106]], "relaxed_in": "r²SCAN", "starting_structure": "a calculated one from the Alexandria database"}, "values": {"filled_shells": {"H 1s": {"electrons_per_atom": 0.4, "centre_eV": -7.35, "lower_mark_eV": -8.6, "upper_mark_eV": -3.9}, "P 3p": {"electrons_per_atom": 1.1, "centre_eV": -4.52, "lower_mark_eV": -7.1, "upper_mark_eV": -2.4}, "O 2p": {"electrons_per_atom": 5.1, "centre_eV": -2.38, "lower_mark_eV": -6.1, "upper_mark_eV": -0.3}}, "shares_within_0.3_eV_of_the_valence_band_top_percent": {"O 2p": 99, "the rest": 1}, "shares_within_0.3_eV_of_the_conduction_band_bottom_percent": {"H 1s": 3, "O 2p": 2, "the rest": 95}, "shares_of_the_highest_filled_state_percent": {"O 2p": 99, "the rest": 1}, "shares_of_the_lowest_empty_state_percent": {"H 1s": 3, "the rest": 97}}, "ground_state": {"method": "r²SCAN", "program": "our DFT code", "energy_above_hull_meV_per_atom": 0, "magnetic_order": "none"}, "notes_on_the_results": {"notes": ["The rest of the states lies in shells that aren't named, such as most elements' outer s, or in no orbital, as between the atoms. At the conduction-band bottom it is so large that the named shells are a poor description. Most metals' empty p shells aren't projected on, so their neighbours' counts and shares take in part of that weight."]}, "run_times": {"this_property": ["Our DFT code, r²SCAN single point with density of states (16 atoms, 100 k-points, 1,152-point k-mesh for the density of states): 37 s on 16 vCPUs (Intel Xeon)."]}}